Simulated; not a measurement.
{"formula": "Hf2CS", "space_group": "P6_3/mmc", "property": "optical response and colour of a metal", "method": {"name": "r²SCAN", "program": "dft", "known_error": "In our tests on 21 metals, its reflectance near 633 nm missed the measured one by 4 percentage points in the median, but by 19 to 28 in copper, TiN and AuAl₂, and in an earlier test by 38 in VN."}, "notes": ["The spectrum is that of independent particles, without local fields or spin–orbit coupling. The free electrons' damping isn't calculated, but taken as 0.1 eV. The transitions between bands are smeared by 0.1 eV, and their lifetimes, which would smooth peaks and dips, are left out.", "A reflectance is a flat surface's at normal incidence, and the colour is that of its mirror reflection in daylight. They and ε are means over polarisations. The film is free-standing and has that mean ε, and the sunlight is AM1.5G. The sphere is far smaller than the wavelength, and a value for a range is a mean over photon energy.", "The lowest plasmon is taken as the first energy at which ε₁ rises through zero with an ε₂ under 2, or under 5 if that zero is sharp. The strongest peak of energy loss can lie far higher. Over 8 eV ε₁ often grazes zero, so the plasmon can be many eV wide, and another zero could have counted. Its energy hasn't been tested against measurement."], "values": {"unscreened_plasma_energy_of_free_electrons_eV": 3.43, "least_unscreened_plasma_energy_over_polarisations_eV": 2.62, "polarisation_of_plasmon_and_onset": "across c", "lowest_plasmon_eV": 21.56, "interband_onset_eV": null, "reflectance_percent": {"450 nm": 41, "550 nm": 45, "633 nm": 55, "650 nm": 57}, "permittivity_at_633_nm": {"ε1": -3.6, "ε2": 11}, "interband_ε2": {"0.5 eV": 42, "0.75 eV": 37, "1 eV": 35, "1.25 eV": 30, "1.5 eV": 25, "2 eV": 11, "3 eV": 8.8, "5 eV": 6.8}, "plasmonic_quality_−ε1/ε2_at_633_nm": 0.32, "colour_CIELAB": {"L*": 74, "a*": 4, "b*": 6, "C*": 7}, "sunlight_absorbed_by_an_opaque_piece_percent": 46, "daylight_through_a_10_nm_film_percent": 40, "width_of_hyperbolic_range_eV": 0.0, "absorption_of_a_small_sphere_in_water_um2_per_um3": {"400 to 700 nm": 22, "700 to 1350 nm": 5.3}, "mean_interband_ε2_from_800_to_2500_nm": 33}, "structure": {"cell": {"a": 3.378, "c": 12.021}, "sites": [["Hf", "4f", "1/3", "2/3", 0.5996], ["C", "2a", 0, 0, 0], ["S", "2c", "1/3", "2/3", 0.25]], "relaxed_in": "r²SCAN", "starting_structure": "a calculated one from the Materials Project"}, "ground_state": {"method": "r²SCAN", "program": "dft", "energy_above_hull_meV_per_atom": 0, "magnetic_order": "none"}, "notes_on_the_results": {"notes": ["The free electrons' plasma energy is 3.43 eV (3.8 across c and 2.6 along c). The plasmon is given for light polarised across c, where the crystal conducts best. That polarisation's ε₁ first rises through zero at 0.84 eV, but with an ε₂ of 41 that is too damped to count as a plasmon. The lowest zero that is sharp, or has little loss, is the plasmon at 21.56 eV.", "Up to 8 eV, the mean ε₂ of the transitions between bands has a local peak of 9.5 at 6.0 eV. For light polarised across c, the ε₂ of the transitions between bands is already over 1 at 0.3 eV, the lowest energy that is looked at, so no onset is given. A clear window, in which it stays under 1 just above the plasmon, is looked for only where the plasmon lies under 5 eV.", "At 633 nm, by axis, ε is −8.2 + 11i across c and 5.7 + 11i along c. Depending on the polarisation, it reflects 63% across c and 39% along c, a contrast of 24 points.", "The absorption of a small sphere of it in water has no strong, clear peak between 0.5 and 5 eV. The sphere's plasmon needs ε₁ near −3.5 and a small ε₂.", "From 1.06 eV to 3.03 eV, ε₁ is negative for one polarisation and positive for another, and that is the widest of several such stretches. But to count as hyperbolic it has to be larger in size than ε₂ in both, and no such range is 0.05 eV wide. Within that stretch it comes nearest at 2.04 eV, where ε is −5.9 + 10i across c and 6.3 + 11i along c."]}, "run_times": {"this_property": ["r²SCAN single point with independent-particle optics (8 atoms, 676 k-points, 121 bands, k·p interpolation between the k-points): 77 s on 4 vCPUs (AMD EPYC)."]}}